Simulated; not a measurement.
{"formula": "Zn2SnO4", "space_group": "P4_122", "property": "point defect", "of": {"defect": "O vacancy", "site": ["O", "8d", 0.0102, 0.2554, 0.7561]}, "method": {"name": "DD-RSH-CAM supercell at one k-point, with the atoms relaxed from where r²SCAN left them after a search in PBEsol, and corrected for its size, with r²SCAN's changes of energy in a larger supercell of 280 atoms", "program": "VASP 6.6.1, with our DFT code for the band gap and the permittivities, and pydefect 0.10.1 for the correction", "known_error": "Seven anion vacancies' levels were 0.2 eV from measured ones on average; those tests had no larger supercell and no relaxation in the hybrid."}, "notes": ["An element's sites are numbered in the order in which the structure lists them.", "The remaining notes are on the crystal's structure and ground state.", "The gap of an oxide of Zn, Cd, In or tetravalent Sn in r²SCAN is often half the real one."], "caution": "Some of these results are doubtful; see the notes after them.", "values": {"host_band_gap_eV": 4.81, "stable_charges": [2, 1, 0], "further_charges_may_be_stable": true, "transition_levels": [{"charges": "+2/+1", "above_valence_band_eV": 3.43, "below_conduction_band_eV": 1.38}, {"charges": "+1/0", "above_valence_band_eV": 3.52, "below_conduction_band_eV": 1.29}], "capture_of_a_carrier": {"charge_before": 1, "captures": "hole", "zero_phonon_line_eV": 3.43, "relaxation_energy_eV": 1.29, "mean_phonon_energy_meV": 49, "huang_rhys_factor": 26.1, "classical_barrier_to_nonradiative_capture_eV": 0.89, "emission_peak_if_radiative_eV": 2.14, "emission_width_at_300_K_eV": 0.69}}, "structure": {"cell": {"a": 6.133, "c": 8.615}, "sites": [["Zn", "4a", 0, 0.2249, 0], ["Zn", "4c", 0.2538, 0.2538, 0.375], ["Sn", "4b", 0.5, 0.234, 0], ["O", "8d", 0.0102, 0.2554, 0.7561], ["O", "8d", 0.2574, 0.4776, 0.9901]], "relaxed_in": "r²SCAN", "starting_structure": "a calculated one from the Alexandria database"}, "ground_state": {"method": "r²SCAN", "program": "our DFT code", "energy_above_hull_meV_per_atom": 8, "magnetic_order": "none"}, "notes_on_the_results": {"notes": ["Charges from +2 to 0 were calculated, in a supercell of 112 atoms whose images lie 12.2 Å apart. There, at one mean-value k-point, away from Γ, VASP relaxed 13 defect structures with PBEsol, and then, with r²SCAN, the best at each charge that the defect held. A relaxation stops, often at its first step in the second functional, once it is predicted to gain under 4 meV more in the first or 8 meV in the second, and that gain is counted. One that runs out of steps may have up to 50 meV left. The size correction (after Kumagai and Oba) uses a static permittivity of 11.0. Each of two sites of O had its own search through the charges. The numbers here are for the site O1, on which the defect costs least in r²SCAN, to within 0.1 eV, in mid-gap.", "VASP then relaxed the perfect cell and three of the defect's structures in DD-RSH-CAM, on the same lattice. The perfect cell's atoms moved by up to 0.04 Å, which gained 0.48 eV, and the defect's structures were given the same moves beforehand. The valence-band top is the perfect cell's highest level, moved by r²SCAN's step from its k-point to the true top. The gap of 4.81 eV is DD-RSH-CAM's by our DFT code on r²SCAN's structure, plus the 0.08 eV by which relaxing widened it at the cell's k-point. These values leave out spin–orbit coupling, which hardly changes the ground state's gap. DD-RSH-CAM's share of exact exchange falls from 100% at short range to 24% at long range, which is the inverse of the crystal's electronic permittivity, and is half way between at 0.3 Å.", "With r²SCAN, VASP also relaxed the states that are stable or nearly so in a larger supercell, of 280 atoms whose images lie 16.2 Å apart, and corrected them likewise. That changed their energies by −0.03 eV at +2, 0.00 eV at +1 and +0.04 eV at 0. DD-RSH-CAM wasn't run in that cell, and its energies at those charges are given the same changes.", "As the Fermi level rises through the gap, the defect's charge goes from +2 to +1, then 0. (+2/+1) lies 3.43 eV above the valence-band top and 1.38 eV below the conduction-band bottom. (+1/0) lies 3.52 eV above the valence-band top and 1.29 eV below the conduction-band bottom. No negative state was found to be stable in the gap.", "Counting from the valence-band top, the study from r²SCAN's energies, in HSE06's gap of 3.3 eV, has (+2/+1) at 2.26 eV; (+1/0) at 2.32 eV. That puts (+2/+1) 1.00 eV and (+1/0) 0.94 eV below HSE06's conduction-band bottom.", "At a charge of +2, its 3 nearest Zn (at first 1.99 to 2.12 Å away) move by 0.2 to 0.7 Å outwards, and its nearest Sn (at first 2.02 Å away) moves about 0.25 Å outwards. At a charge of +1, with one unpaired electron and 31% of the atoms' spin on one Sn, its 3 nearest Zn (at first 1.99 to 2.12 Å away) move by 0.2 to 0.5 Å outwards, and its nearest Sn (at first 2.02 Å away) moves by under 0.05 Å on average. At a charge of 0, its 3 nearest Zn (at first 1.99 to 2.12 Å away) move about 0.1 Å outwards, and its nearest Sn (at first 2.02 Å away) moves about 0.3 Å inwards.", "The defect's own relaxation in DD-RSH-CAM gained 0.05 eV at +2, 0.06 eV at +1 and 0.05 eV at 0.", "At a charge of +1 the defect can capture a hole from the valence-band top, which frees 3.43 eV. The atoms then move, by 4.1 amu^½ Å in mass-weighted distance, and give 1.29 eV to phonons, so the emission peaks at 2.14 eV. Of that relaxation, 0.31 eV is the correction for the cell's size, mostly for the ions' polarisation beyond it. The motion and its forces are only those within the cell. By the forces that set off that motion, the phonons' mean energy is 49 meV, and so the Huang–Rhys factor is 26. That makes the band 0.59 eV wide at half its height in the cold, and 0.69 eV at 300 K. The two states' parabolas cross 0.89 eV up, which is the classical barrier to capture without light. Any error in DD-RSH-CAM's gap passes into these energies. Stiff modes rule the phonons' mean energy, so the Huang–Rhys factor is a lower bound. This hybrid's light wasn't checked against measurement.", "No run was made at a negative charge, since the search stops where PBEsol shows no level of the defect's own for more electrons, so such a state isn't ruled out.", "The levels on the other site are only for information, and are from r²SCAN's energies in the first supercell, counted from HSE06's valence-band top. On O2 it costs 0.43 eV more in mid-gap, and has (+2/+1) at 2.13 eV; (+1/0) at 2.31 eV.", "The charge +1 is stable by only 0.04 eV, which is within this method's error, so it may not be stable at all. In our tests on nine oxides of Zn, Cd or main-group metals, DD-RSH-CAM's gap was always wider than the measured one, by 0.7 eV on average. So this gap may be too wide, and levels may lie nearer one edge or both than is given."]}, "run_times": {"this_property": ["Our DFT code, r²SCAN DFPT permittivity and Born charges with their ground state (28 atoms, 54 k-points, further k-points of its own for the field's response): 70 s on 16 vCPUs (AMD EPYC).", "Our DFT code, RPA@r²SCAN dielectric matrix at one q-point with its ground state (28 atoms, 2 k-points, 1,352 empty bands, 150 eV screening cutoff): 41 s on 16 vCPUs (AMD EPYC).", "Our DFT code, DD-RSH-CAM single point (28 atoms, 32 k-points): 1.7 min on 16 vCPUs (AMD EPYC).", "Our DFT code, DD-RSH-CAM's screened stand-in single point with band energies (28 atoms, 32 k-points, bands at 2 k-points): 2.4 min on 16 vCPUs (AMD EPYC).", "Our DFT code, HSE06 single point with band energies (28 atoms, 32 k-points, bands at 2 k-points): 2.3 min on 16 vCPUs (AMD EPYC).", "Our DFT code, r²SCAN single point with band energies (28 atoms, 64 k-points, bands at 4 k-points): 20 s on 4 vCPUs (AMD EPYC).", "Our DFT code, r²SCAN DFPT Γ-point phonons, permittivity and Born charges with their ground state (28 atoms, 54 k-points, further k-points of its own for the field's response): 2.7 min on 16 vCPUs (AMD EPYC).", "pydefect, finite-size charge corrections, 18 runs: 2 to 4 s each on 4 vCPUs, summing to 42 s.", "Its runs, timed or not, include those on the perfect crystal, and the semilocal search for the defect's structures."]}}